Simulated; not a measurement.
{"formula": "Na4Er3BiS8", "space_group": "R-3m", "property": "band gap", "method": {"name": "HSE06, without phonons or spin–orbit coupling, but for the values that name the coupling", "program": "Our DFT code (and our DFT code for the ground state's spin–orbit coupling)", "known_error": "In our tests on 56 compounds of Tl, Pb or Bi, HSE06 without spin–orbit coupling missed the measured gap by 0.5 eV on average, and was usually too wide."}, "notes": ["Whether the gap is direct is left open, since the calculated cell is nearly 4 copies of a smaller one, whose bands it folds together.", "Real 4f levels can lie within the gap, and absorb light below it.", "In our tests on 16 gaps under 4 eV, HSE06 with the coupling was 0.2 eV narrower than measured on average, and it can be 1 eV narrower in an ionic crystal.", "The remaining notes are on the crystal's structure and ground state.", "Er is calculated as trivalent, with its 4f electrons held in the core, so their moment and levels are left out. Its PAW file is pslibrary's, regenerated with an added f projector that was set by agreement with VASP."], "structure": {"cell": {"a": 7.934, "c": 19.882}, "sites": [["Na", "3a", 0, 0, 0], ["Na", "9e", 0.5, 0, 0], ["Er", "9d", 0.5, 0, 0.5], ["Bi", "3b", 0, 0, 0.5], ["S", "6c", 0, 0, 0.2417], ["S", "18h", 0.1624, 0.8376, 0.0901]], "relaxed_in": "r²SCAN", "starting_structure": "a calculated one from the Alexandria database"}, "values": {"band_gap_eV": 3.2, "gap_type": null, "least_direct_gap_eV": null, "band_gap_with_spin_orbit_eV": 2.93}, "ground_state": {"method": "r²SCAN", "program": "Our DFT code, and our DFT code for spin–orbit coupling", "energy_above_hull_meV_per_atom": 2, "band_gap_eV": 2.76, "band_gap_with_spin_orbit_eV": 2.48, "magnetic_order_without_4f_moments": "none"}, "notes_on_the_results": {"notes": ["The gap with spin–orbit coupling is HSE06's, less the 0.27 eV that the coupling takes from the gap in r²SCAN on this structure. That is only an estimate. HSE06 itself wasn't run with the coupling, which the build that ran it can't add with 4f electrons in the core.", "The remaining notes are on the crystal's structure and ground state.", "The earlier builds can't add it with PAW files that hold 4f electrons in the core. The two runs' gaps are 2.47 eV with the coupling and 2.74 eV without it, and the gap that is given adds that change to the ground state's own."]}, "run_times": {"this_property": ["Our DFT code, HSE06 single point with band energies (16 atoms, 3×3×3 k-mesh, bands at 4 k-points): 2.8 min on 16 vCPUs (Intel Xeon)."]}}